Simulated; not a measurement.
{"material": "amorphous SiO₂/largely crystalline HfO₂ with an oxide layer of 50% Mg and 50% Sc, at 10.9×10¹⁴ cations/cm²", "family": "thinner and thicker dipole layers between amorphous silica and largely crystalline hafnia", "design": {"dopant": "Sc", "codopant": "Mg", "share": 50, "cations": 12}, "added_cations_1e14_per_cm2": {"Mg": 5.44, "Sc": 5.44}, "method": "Learned potentials made this structure. NEP89 quenched the two films, and PET-MAD relaxed them, and then, with every mass set to 25 u, melted the middle of the stack at 5000 K, held it at 3200 K for 4.5 ps, cooled it to 1400 K in 9 ps and then to 100 K, and relaxed it. r²SCAN at 500 eV (PAW, Γ point, dipole correction) then relaxed it for up to 12 steps, towards 0.12 eV/Å. Atoms tagged 0 stayed where the potentials put them, and those tagged 2 moved as one body. The undoped stacks' and crystalline oxides' values were calculated beforehand in the DFT code, with the same PAW files. A threshold shift is the vacuum step of a blank, which is the same stack with a layer of HfO₂, less this stack's. The blank's layer has as many cations as this one. What HSE06 adds to the blank is taken from a blank with eight. No cell was tested for whether bonds still join the silica to the hafnia.", "check_against_measurements": "At this dose the method failed its check. With La, Al and Y, mean shifts from the blank were 0.37 V off, where predicting no shift gives 0.29, though the three came out in the measured order. From the stack with no layer, which wasn't the check's zero, they were 0.20 V off. The measured values were interpolated or scaled from other doses, and the other elements and quantities are unchecked at this one. Measured with Mg alone, in other stacks: −0.2 V (Ritzenthaler et al., ICICDT 2015) and −0.5 V (Sato et al., VLSI Symposium 2008), both at unknown doses. Measured with Sc alone, in other stacks: −0.05 V for a whole film of its oxide, with fixed charge taken out (Adachi et al., ECS Transactions 11(4), 157, 2007).", "limits": "There is no silicon channel, gate metal or fixed charge, and the layer was put at the interface by hand. The potentials have no explicit long-range electrostatics. PET-MAD's energies favour large dipoles more than r²SCAN's do, so it probably exaggerates differences between layers. The slab's free faces can set its gap. The melt's height is fixed by an assumed volume for each oxide, which the added thickness mostly repeats.", "note": "This is one small glass. Its step scatters from glass to glass by 0.6 to 1.2 V, depending on the layer, so only the mean of many is a prediction. A state's shares are as the DFT code divides it among the atoms, and another division would give other shares.", "zero_of_the_shifts": "The blank only adds HfO₂ to HfO₂, which should shift nothing, yet its vacuum step lies 0.41 ± 0.05 V from that of the stack with no layer, for an unknown cause. So the zero of these shifts is unsure by about that much, and those from the blank were mostly more negative than the measured ones.", "threshold_shift_of_all_cells_V": {"mean": -0.558, "standard_error": 0.078, "cells": 127, "mean_from_the_stack_with_no_layer": -0.146}, "r2SCAN": {"vacuum_step_hafnia_less_silica_eV": 0.038, "slab_gap_eV": 4.149, "highest_filled_state_shares": {"O": 0.96, "Si": 0.0, "Hf": 0.04, "Sc": 0.0, "Mg": 0.0}, "lowest_empty_state_shares": {"O": 0.28, "Si": 0.02, "Hf": 0.14, "Sc": 0.56, "Mg": 0.01}, "threshold_shift_V": -1.15, "largest_force_left_eV_per_angstrom": 0.214, "dopants": {"Mg": {"effective_coordination_number": 4.33, "oxygen_bond_angstrom": 2.042, "share_of_its_oxygens_on_Si": 0.6, "share_of_its_oxygens_on_Hf": 0.35}, "Sc": {"effective_coordination_number": 5.27, "oxygen_bond_angstrom": 2.111, "share_of_its_oxygens_on_Si": 0.29, "share_of_its_oxygens_on_Hf": 0.71}}, "Si_O_Si_bridges": 41, "oxygens_on_one_Si": 14, "O_O_bonds": 0}, "structure_from_the_learned_potentials": {"cell_angstrom": [10.5, 10.5, 29.0], "elements": "O O O Si O Si Si Si O O O O O O Si O Si Si O O O O O O Si O Si O O Si Si Si O Si O O O Si Si O O O O O O O O Si O O O Si O Si O O O O O O Si O Si O Si O Si O Si O Si O O O O O O O Hf O O O O O O Hf Hf Hf O Hf O Hf O O Hf O O O O O O O O O O Hf O O Hf O O O O Hf O Hf Hf O O O O Hf O Hf O O Hf O O O Hf Hf O O Hf Hf Hf Hf O Hf Hf O O Hf Sc O Mg O O O O O Mg Sc O O O O O O Sc Sc Sc O Mg Mg O Mg Mg O Sc", "tags": "101000111111111001111000110001010101111100111011101011100000001001110000112112112122122211111222121211211222112211112222212112211111212222212221111111111111111111111111111", "positions_angstrom": [[7.531, 6.02, 13.437], [4.009, 0.845, 5.763], [4.199, 8.257, 10.946], [4.506, 9.771, 5.878], [3.148, 3.468, 6.23], [2.521, 4.906, 6.826], [2.566, 5.96, 9.493], [9.037, 2.955, 9.266], [6.652, 8.529, 12.854], [1.018, 4.39, 15.766], [2.472, 2.537, 9.971], [0.557, 7.904, 12.988], [1.409, 5.407, 10.516], [4.06, 6.344, 18.412], [6.53, 2.686, 11.276], [4.399, 2.02, 8.123], [7.486, 9.611, 6.069], [3.904, 1.852, 9.665], [6.678, 1.484, 12.324], [7.722, 2.946, 10.22], [8.792, 7.463, 11.868], [7.993, 0.663, 5.928], [10.472, 0.589, 6.312], [8.596, 8.468, 5.655], [7.281, 7.19, 12.316], [6.341, 6.56, 11.164], [9.773, 7.464, 6.21], [3.448, 8.718, 5.166], [9.188, 4.302, 8.34], [4.625, 9.836, 10.974], [3.411, 1.947, 6.825], [6.655, 4.649, 13.654], [0.634, 7.739, 5.321], [0.046, 0.649, 13.015], [2.069, 1.305, 7.483], [0.531, 4.772, 20.143], [2.553, 5.68, 12.877], [10.054, 8.469, 11.899], [1.238, 5.026, 12.165], [10.355, 2.741, 10.158], [2.666, 6.396, 6.118], [0.243, 10.16, 8.708], [0.114, 8.388, 10.422], [3.649, 0.319, 10.127], [1.489, 3.421, 12.145], [9.349, 5.873, 6.138], [5.916, 9.777, 9.893], [1.646, 5.818, 16.199], [1.962, 7.413, 8.97], [8.902, 1.745, 8.206], [5.06, 2.578, 10.55], [9.834, 4.478, 6.851], [3.966, 5.863, 10.406], [1.196, 2.353, 10.973], [0.807, 10.409, 14.223], [1.863, 9.152, 7.006], [10.144, 7.732, 7.787], [6.03, 9.548, 5.296], [9.42, 3.087, 6.046], [0.948, 4.583, 7.0], [9.185, 1.55, 6.606], [3.348, 5.159, 8.184], [5.081, 7.048, 10.302], [7.209, 9.273, 7.632], [2.166, 7.961, 5.892], [6.271, 4.058, 12.148], [0.587, 8.444, 8.909], [9.396, 2.854, 16.246], [1.078, 0.036, 7.368], [4.611, 9.432, 7.475], [5.838, 8.989, 8.43], [5.655, 7.423, 8.818], [8.813, 5.9, 18.233], [6.325, 10.398, 14.664], [1.931, 4.415, 23.781], [3.236, 5.951, 15.914], [5.932, 2.476, 18.141], [4.37, 0.906, 23.831], [7.247, 2.913, 16.47], [0.415, 10.375, 17.401], [1.966, 2.668, 21.825], [10.382, 5.181, 13.043], [1.93, 0.915, 23.778], [7.183, 7.91, 23.782], [5.93, 0.699, 20.199], [5.808, 4.409, 22.308], [0.559, 4.412, 22.306], [8.476, 6.158, 23.406], [3.264, 0.982, 19.113], [7.137, 2.384, 19.739], [8.718, 8.074, 20.375], [4.879, 4.453, 18.49], [8.47, 8.007, 15.341], [4.373, 4.408, 23.832], [5.807, 0.907, 22.309], [9.62, 0.911, 23.834], [6.382, 4.905, 17.038], [1.968, 9.66, 21.824], [0.659, 7.6, 20.028], [9.623, 4.41, 23.831], [3.145, 4.287, 19.758], [4.826, 9.65, 17.774], [9.939, 2.663, 22.016], [7.884, 0.94, 16.797], [0.643, 2.767, 18.195], [8.474, 9.658, 23.407], [9.944, 9.663, 22.018], [4.691, 2.658, 22.018], [7.538, 9.34, 19.666], [3.636, 3.324, 17.316], [7.218, 6.16, 21.823], [9.942, 6.16, 22.012], [0.959, 7.044, 15.377], [10.053, 4.42, 17.44], [2.27, 8.646, 17.417], [2.244, 6.176, 19.656], [8.473, 2.66, 23.409], [4.692, 9.657, 22.016], [7.219, 9.654, 21.825], [7.182, 4.412, 23.779], [1.932, 7.909, 23.775], [1.815, 9.892, 15.852], [1.968, 6.157, 21.819], [4.08, 7.778, 16.914], [8.468, 3.206, 18.452], [4.693, 6.158, 22.016], [0.556, 0.914, 22.308], [5.83, 7.696, 15.942], [0.796, 0.866, 20.138], [6.028, 4.147, 20.13], [1.986, 2.499, 19.634], [9.616, 1.335, 17.834], [9.624, 7.908, 23.828], [8.484, 0.72, 19.441], [0.559, 7.909, 22.303], [5.811, 7.907, 22.309], [3.223, 6.157, 23.404], [3.222, 2.659, 23.407], [4.372, 7.907, 23.832], [7.622, 6.742, 16.72], [3.224, 9.656, 23.406], [7.216, 2.658, 21.826], [7.179, 0.909, 23.779], [4.393, 9.704, 19.731], [4.346, 1.367, 17.275], [4.606, 10.242, 12.522], [2.241, 7.35, 13.868], [3.357, 8.587, 14.966], [1.037, 0.923, 11.721], [5.437, 2.36, 15.628], [5.193, 5.082, 14.156], [7.552, 3.63, 14.496], [7.317, 9.611, 16.181], [5.066, 1.313, 13.834], [1.238, 5.836, 17.804], [3.016, 8.314, 19.807], [9.654, 1.875, 13.421], [7.616, 8.494, 17.837], [9.08, 5.465, 15.807], [3.107, 0.804, 15.859], [9.693, 6.77, 14.36], [1.317, 9.419, 19.22], [9.463, 6.367, 20.0], [3.863, 2.883, 13.573], [4.123, 4.481, 12.43], [9.775, 3.58, 14.386], [9.465, 9.952, 12.385], [5.238, 8.818, 14.203], [7.531, 10.358, 13.057], [5.813, 8.331, 20.145], [3.95, 3.864, 15.307]]}, "structure_after_r2SCAN": {"cell_angstrom": [10.5, 10.5, 29.0], "elements": "O O O Si O Si Si Si O O O O O O Si O Si Si O O O O O O Si O Si O O Si Si Si O Si O O O Si Si O O O O O O O O Si O O O Si O Si O O O O O O Si O Si O Si O Si O Si O Si O O O O O O O Hf O O O O O O Hf Hf Hf O Hf O Hf O O Hf O O O O O O O O O O Hf O O Hf O O O O Hf O Hf Hf O O O O Hf O Hf O O Hf O O O Hf Hf O O Hf Hf Hf Hf O Hf Hf O O Hf Sc O Mg O O O O O Mg Sc O O O O O O Sc Sc Sc O Mg Mg O Mg Mg O Sc", "tags": "101000111111111001111000110001010101111100111011101011100000001001110000112112112122122211111222121211211222112211112222212112211111212222212221111111111111111111111111111", "positions_angstrom": [[7.626, 6.217, 13.428], [4.009, 0.845, 5.763], [4.233, 8.334, 10.985], [4.506, 9.771, 5.878], [3.148, 3.468, 6.23], [2.521, 4.906, 6.826], [2.661, 6.003, 9.472], [9.055, 2.962, 9.257], [7.042, 8.802, 12.771], [1.76, 4.644, 15.727], [2.509, 2.627, 9.901], [0.87, 7.886, 12.842], [1.516, 5.447, 10.495], [4.762, 6.531, 18.288], [6.564, 2.808, 11.262], [4.399, 2.02, 8.123], [7.486, 9.611, 6.069], [3.952, 1.929, 9.682], [6.743, 1.642, 12.317], [7.745, 3.003, 10.183], [9.013, 7.414, 11.763], [7.993, 0.663, 5.928], [10.472, 0.589, 6.312], [8.596, 8.468, 5.655], [7.5, 7.379, 12.291], [6.43, 6.781, 11.218], [9.773, 7.464, 6.21], [3.448, 8.718, 5.166], [9.188, 4.302, 8.34], [4.711, 9.911, 11.002], [3.411, 1.947, 6.825], [6.812, 4.817, 13.573], [0.634, 7.739, 5.321], [0.235, 0.575, 12.921], [2.069, 1.305, 7.483], [1.313, 4.962, 19.985], [2.715, 5.7, 12.83], [10.272, 8.415, 11.823], [1.388, 5.071, 12.133], [10.381, 2.772, 10.144], [2.666, 6.396, 6.118], [0.243, 10.16, 8.708], [0.332, 8.353, 10.361], [3.72, 0.416, 10.193], [1.522, 3.44, 12.126], [9.349, 5.873, 6.138], [5.938, 9.802, 9.861], [2.205, 6.139, 16.177], [2.058, 7.414, 8.853], [8.902, 1.745, 8.206], [5.085, 2.719, 10.542], [9.834, 4.478, 6.851], [4.059, 5.928, 10.388], [1.256, 2.411, 10.911], [1.151, 10.517, 14.111], [1.863, 9.152, 7.006], [10.144, 7.732, 7.787], [6.03, 9.548, 5.296], [9.42, 3.087, 6.046], [0.948, 4.583, 7.0], [9.185, 1.55, 6.606], [3.348, 5.159, 8.184], [5.144, 7.135, 10.343], [7.209, 9.273, 7.632], [2.166, 7.961, 5.892], [6.381, 4.23, 12.066], [0.673, 8.44, 8.835], [9.93, 3.038, 15.909], [1.078, 0.036, 7.368], [4.611, 9.432, 7.475], [5.838, 8.989, 8.43], [5.655, 7.423, 8.818], [9.449, 6.1, 18.098], [6.566, 10.627, 14.655], [2.73, 4.68, 23.585], [3.788, 6.226, 15.918], [6.478, 2.682, 18.005], [5.169, 1.171, 23.635], [7.687, 3.139, 16.28], [1.038, 10.631, 17.202], [2.765, 2.933, 21.628], [10.516, 5.217, 12.973], [2.729, 1.18, 23.581], [7.981, 8.174, 23.586], [6.674, 0.96, 20.007], [6.606, 4.674, 22.112], [1.358, 4.677, 22.109], [9.274, 6.423, 23.209], [3.857, 1.064, 18.948], [7.822, 2.626, 19.538], [9.531, 8.334, 20.149], [5.495, 4.6, 18.395], [8.93, 8.112, 15.196], [5.171, 4.673, 23.636], [6.606, 1.172, 22.113], [10.419, 1.176, 23.637], [6.922, 5.11, 16.891], [2.767, 9.925, 21.627], [1.474, 7.913, 19.899], [10.422, 4.675, 23.635], [3.873, 4.553, 19.69], [5.582, 9.941, 17.586], [10.738, 2.928, 21.819], [8.323, 1.164, 16.569], [1.138, 2.966, 17.984], [9.273, 9.923, 23.211], [10.743, 9.928, 21.822], [5.49, 2.923, 21.822], [8.322, 9.587, 19.502], [3.997, 3.371, 17.441], [8.016, 6.425, 21.626], [10.741, 6.425, 21.816], [1.442, 7.273, 15.297], [10.581, 4.598, 17.19], [2.903, 8.949, 17.281], [2.996, 6.447, 19.524], [9.272, 2.925, 23.212], [5.491, 9.922, 21.819], [8.017, 9.919, 21.628], [7.981, 4.677, 23.582], [2.731, 8.174, 23.579], [2.345, 10.034, 15.661], [2.767, 6.422, 21.623], [4.637, 7.972, 16.852], [9.009, 3.424, 18.109], [5.491, 6.423, 21.819], [1.355, 1.178, 22.112], [6.348, 7.945, 15.86], [1.545, 1.169, 19.969], [6.768, 4.401, 19.926], [2.635, 2.824, 19.321], [10.152, 1.536, 17.462], [10.423, 8.173, 23.632], [9.192, 0.993, 19.176], [1.358, 8.174, 22.107], [6.609, 8.172, 22.112], [4.022, 6.422, 23.208], [4.021, 2.924, 23.21], [5.171, 8.172, 23.636], [8.162, 6.941, 16.642], [4.022, 9.921, 23.21], [8.015, 2.923, 21.629], [7.978, 1.174, 23.582], [5.156, 9.952, 19.589], [4.922, 1.491, 17.145], [4.769, 10.316, 12.538], [2.626, 7.497, 13.673], [3.781, 8.702, 14.79], [1.152, 0.969, 11.619], [5.768, 2.651, 15.554], [5.352, 5.152, 14.125], [7.836, 3.796, 14.28], [7.441, 9.824, 16.24], [5.126, 1.404, 13.931], [1.781, 6.149, 17.756], [3.826, 8.538, 19.562], [9.634, 1.664, 13.307], [8.247, 8.716, 17.7], [9.513, 5.581, 15.685], [3.719, 0.914, 15.594], [10.14, 6.881, 14.316], [2.104, 9.821, 19.11], [10.324, 6.647, 19.766], [3.953, 3.006, 13.607], [4.288, 4.538, 12.438], [9.85, 3.53, 13.982], [9.721, 9.871, 12.332], [5.616, 9.016, 14.082], [7.893, 10.744, 13.126], [6.593, 8.589, 19.966], [4.061, 4.001, 15.321]]}, "run_times": ["melt and quench of 2 cells with the learned potential PET-MAD, 64 runs (171 atoms): 2,186 to 6,576 s each on 4 vCPUs (AMD EPYC, Intel Xeon).", "r²SCAN relaxation, 127 runs (171 atoms): 106 to 808 s each on 16 vCPUs (AMD EPYC, Intel Xeon).", "HSE06 single point, 4 runs (171 atoms): 643 to 748 s each on 16 vCPUs (AMD EPYC)."]}